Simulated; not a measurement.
{"formula": "Ta3IrN", "space_group": "Cmcm", "property": "orbital make-up of the electronic states", "method": {"name": "r²SCAN, with Löwdin's projections of the states", "program": "our DFT code", "known_error": "In our tests on 61 crystals, our DFT code and VASP agreed within 0.05 eV on a centre and 1 point on a share nine times in ten, but another choice of orbitals often changes a share by 10 to 60% of itself, and typically moves a centre by 0.1 eV, or by 0.3 for an early metal's d and 0.7 for a metal's p."}, "notes": ["Our DFT code projects the states on free atoms' orbitals, made orthogonal by Löwdin's method, and our own script averages over energy, so counts and shares are approximate.", "A shell's centre is the mean energy of the middle 80% of its filled states, over all its element's atoms, and its marks are the means around their 10% and 90% points. Its count includes its share of the bonds, so a formally empty shell has one too.", "What a shell has below the lowest energy that is counted, as in the 2s bands of N, O and F, is left out, so its count can be short.", "Energies are from the Fermi level, and states are counted down to −12 eV. A shell may have gaps between its marks, so its centre is a mean and needn't be a level. Weight in a distant band can pull a mark far out, and the centre too.", "Densities of states are of both spins, and are converged to about 5%, except beside narrow peaks and in dips. Those at the Fermi level are averaged over about 0.1 eV, so beside a steep edge they take in its tail.", "The rest of the states lies in shells that aren't named, such as most elements' outer s, or in no orbital, as between the atoms. Most metals' empty p shells aren't projected on, so their neighbours' counts and shares take in part of that weight.", "These states are calculated without spin–orbit coupling, which would split Ir 5d and Ta 5d."], "structure": {"cell": {"a": 3.048, "b": 11.062, "c": 8.622}, "sites": [["Ta", "4c", 0, 0.0359, 0.25], ["Ta", "8f", 0, 0.3691, 0.0448], ["Ir", "4c", 0, 0.7461, 0.25], ["N", "4a", 0, 0, 0]], "relaxed_in": "r²SCAN", "starting_structure": "a calculated one from the Alexandria database"}, "values": {"filled_shells": {"Ta 5d": {"electrons_per_atom": 3.8, "centre_eV": -3.27, "lower_mark_eV": -7.1, "upper_mark_eV": -0.6}, "Ir 5d": {"electrons_per_atom": 7.8, "centre_eV": -3.89, "lower_mark_eV": -5.2, "upper_mark_eV": -1.7}, "N 2p": {"electrons_per_atom": 4.1, "centre_eV": -6.9, "lower_mark_eV": -8.3, "upper_mark_eV": -3.9}}, "states_at_the_fermi_level_per_eV_per_atom": 0.62, "mean_states_per_eV_per_atom_in_ranges_from_the_fermi_level": {"−1.5 to 0 eV": 0.51, "−0.3 to 0 eV": 0.55, "0 to 0.3 eV": 0.59, "0 to 1.5 eV": 0.64}, "shares_at_the_fermi_level_percent": {"Ta 5d": 72, "Ir 5d": 18, "N 2p": 2, "the rest": 8}, "states_at_the_fermi_level_per_eV_per_atom_of_its_element": {"Ta 5d": 0.75, "Ir 5d": 0.56, "N 2p": 0.062}}, "ground_state": {"method": "r²SCAN", "program": "our DFT code", "energy_above_hull_meV_per_atom": 57, "magnetic_order": "none"}, "notes_on_the_results": {"notes": ["Within 1.5 eV of the Fermi level the density of states, per eV and atom and averaged over about 0.1 eV, is highest (0.91) at +1.35 eV. Within 1.5 eV of the Fermi level it is lowest (0.35) at −1.10 eV."]}, "run_times": {"this_property": ["Our DFT code, r²SCAN single point with density of states (10 atoms, 576 k-points, 3,872-point k-mesh for the density of states): 40 s on 16 vCPUs (AMD EPYC)."]}}